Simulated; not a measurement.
{"formula": "Nd2OsO5", "space_group": "I4/m", "property": "relaxed structure and formation energy", "method": {"name": "r²SCAN", "program": "our DFT code", "known_error": "On compounds of trivalent lanthanides with 4f in the core in our tests, it missed measured volumes by 1.5% and five formation enthalpies by 0.1 eV per atom on average. Its competing phases and elements may have used any of our builds. Put on one zero, their energies agreed within 0.13 meV per atom in nine of ten, but about one magnetic run in fifty ended in another state."}, "notes": ["A learned potential took the relaxation's first steps, and DFT finished it. No distortion of lower symmetry was looked for, except any that an order of spins or orbitals brings, so the crystal may be unstable against one.", "The values with spin–orbit coupling rest on a further run, with no atom moved and the spins started along c. All the others leave it out.", "The hull is built from a list of measured and predicted phases of these elements, in the same method. Most of those were relaxed by a learned potential and then loosely by DFT, which in a few left the potential's cell as it was.", "A label such as O1 counts that element's sites, in the structure's order.", "The formation energy is relative to double hcp Nd, hcp Os and O₂ molecules.", "Our list of phases has no other structure of this formula, so none was compared.", "Nd is calculated as trivalent, with its 4f electrons held in the core, so their moment and levels are left out. Its PAW file is pslibrary's, regenerated with an added f projector that was set by agreement with VASP.", "Holding 4f in the core leaves false steps in formation energy from one lanthanide to the next. In our tests against measurement, and relative to La₂O₃, the sesquioxides in plain r²SCAN are bound too weakly by 0.4 eV for each Pr, 0.25 for Nd and 0.1 for Sm, and too strongly by up to 0.1 for Tb to Er and 0.2 for Tm. Gd's and Lu's, with 4f in the valence, are 0.15 and 0.2 too weak on that scale. The steps are smaller in alloys. The energy above the hull mostly cancels these steps. A frozen 4f shell overstates the lanthanides' contraction. In our r²SCAN tests against measured cells, insulators' volumes were typically 2% too large with Pr or Nd and 1 to 2% too small with Dy to Tm, against 0.5% too large with Y, La or Lu.", "Its values with spin–orbit coupling are our DFT code's without it, plus the changes that VASP finds in r²SCAN, since our DFT code can't add it with our PAW files that hold 4f electrons in the core.", "The magnetic orders were compared without spin–orbit coupling, which is strong on Os, and can change which is lowest.", "r²SCAN can choose the wrong magnetic order, or give one to a crystal that really has none."], "caution": "Some of these results are doubtful; see the notes after them.", "structure": {"cell": {"a": 8.844, "c": 5.911}, "sites": [["Nd", "8h", 0.1046, 0.3196, 0], ["Os", "4e", 0, 0, 0.3153], ["O", "4d", 0, 0.5, 0.25], ["O", "16i", 0.0952, 0.8109, 0.2407]], "relaxed_in": "r²SCAN", "before_relaxation": {"source": "a guess, made by putting other elements into another crystal's structure, and relaxing or resizing it with learned potentials", "space_group": "I4/m", "cell": {"a": 8.859, "c": 5.879}, "sites": [["Nd", "8h", 0.1026, 0.3181, 0], ["Os", "4e", 0, 0, 0.3154], ["O", "4d", 0, 0.5, 0.25], ["O", "16i", 0.0969, 0.8083, 0.2407]]}}, "values": {"formation_energy_eV_per_atom": -2.777, "energy_above_hull_meV_per_atom": 0, "band_gap_eV": 0.79, "gap_is_direct": false, "least_direct_gap_eV": 0.98, "density_g_per_cm3": 8.03, "volume_Å3_per_atom": 14.45, "magnetic_order_without_4f_moments": "antiferromagnetic", "kind_of_order_is_decided_in_this_method": true, "net_moment_without_4f_moments_μB_per_formula_unit": 0.0, "formation_energy_with_spin_orbit_eV_per_atom": -2.768, "band_gap_with_spin_orbit_eV": 0.82, "dimensions_of_bonding": 3, "is_polar": false, "nearest_neighbours_Å": {"Os–O": 1.92, "Nd–O": 2.36}, "neighbours": {"Nd": "8 O at 2.36 to 2.55 Å [NdO₈ cube]", "Os": "4 O at 1.92 Å and 1 Os at 2.18 Å [OsO₄, all to one side, with angles of 87 and 153°]", "O1": "4 Nd at 2.36 Å", "O2": "1 Os at 1.92 Å and 3 Nd (1 at 2.50, 1 at 2.54 and 1 at 2.55 Å)"}, "shortest_distances_of_other_pairs_Å": {"Nd–Os": 3.51, "Nd–Nd": 3.69}, "lowest_mixture_of_other_formulas": [{"formula": "Nd3OsO7", "space_group": "Cmcm", "share_of_atoms": 0.55, "formation_energy_eV_per_atom": -2.929, "structure_is_from": "the Materials Project"}, {"formula": "Nd4Os2O11", "space_group": "P4_2/n", "share_of_atoms": 0.425, "formation_energy_eV_per_atom": -2.716, "structure_is_by_analogy": true}, {"formula": "Os", "share_of_atoms": 0.025}], "energy_above_that_mixture_meV_per_atom": -12}, "notes_on_the_results": {"notes": ["Through its 8 O, Nd shares edges with 9 Nd and 2 Os, and corners with 2 Os. Through its 4 O, Os shares edges with 4 Nd, and corners with 4 Nd.", "The relaxed crystal is itself among the listed phases, one built by analogy with a form of La₂ReO₅.", "The band gap is indirect, from the zone-boundary point k = (0.5, 0.5, 0) to a point near k = (0, 0, 0.51). The least direct gap lies at the zone-boundary point k = (0.5, 0, 0.5). Here k is in the reciprocal axes of the conventional cell.", "In VASP's r²SCAN, the gap with spin–orbit coupling is 0.86 eV, against 0.83 eV without it.", "Without a U, the gap in r²SCAN of a compound with moments on an open d shell can be several times too narrow."]}, "run_times": {"relaxation_and_ground_state": ["The learned potential PET-OMat, first guess at the structure, which DFT may not use (16 atoms): 11 s on 4 vCPUs (AMD EPYC).", "Our DFT code, r²SCAN single point, 5 runs (16 atoms): from 13 s (96 k-points, light settings) to 31 s (96 k-points, spin-polarised, light settings) on 4 vCPUs (Intel Xeon), summing to 89 s.", "Our DFT code, r²SCAN single point, 13 runs (spin-polarised): from 6 s (16 atoms, 180 k-points) to 51 s (32 atoms, 96 k-points, light settings) on 16 vCPUs, summing to 4.6 min.", "Our DFT code, r²SCAN relaxation, 4 runs (16 atoms, 96 k-points): from 10 s (7 steps) to 17 s (spin-polarised, 5 steps) on 16 vCPUs (Intel Xeon), summing to 55 s.", "Our DFT code, r²SCAN single point with band energies, 3 runs (16 atoms, 180 k-points, spin-polarised): from 18 s (bands at 13 k-points) to 45 s (bands at 92 k-points) on 16 vCPUs (Intel Xeon), summing to 93 s."]}}